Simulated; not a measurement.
{"formula": "PbNb(PO4)2", "space_group": "C2/m", "property": "relaxed structure and formation energy", "method": {"name": "r²SCAN", "program": "dft", "known_error": "On oxides and halides in our tests, it missed measured formation enthalpies by 0.07 eV per atom and volumes by 1% on average. Its competing phases and elements may have used any of our builds. Put on one zero, their energies agreed within 0.13 meV per atom in nine of ten, but about one magnetic run in fifty ended in another state."}, "notes": ["A learned potential took the relaxation's first steps, and DFT finished it. No distortion of lower symmetry was looked for, except any that an order of spins or orbitals brings, so the crystal may be unstable against one.", "The values with spin–orbit coupling rest on a further run, with no atom moved and the spins started along c. All the others leave it out. In our tests on four compounds of Pb, formation energies lay 0.12 eV per atom below measured enthalpies on average without the coupling, and 0.03 below with it.", "The hull is built from a list of measured and predicted phases of these elements, in the same method. Most of those were relaxed by a learned potential and then loosely by DFT, which in a few left the potential's cell as it was.", "In our tests the cohesive energies of 22 transition metals missed by 0.4 eV per atom on average, and a compound carries its elements' errors in proportion.", "Without spin–orbit coupling, which lowers free atoms of Tl, Pb, Bi and Po, the cohesive energy is too high.", "A label such as O1 counts that element's sites, in the structure's order.", "Through its 6 O, Pb shares edges with 2 Nb, and corners with 6 P. Through its 6 O, Nb shares edges with 2 Pb, and corners with 6 P. Through its 4 O, P shares corners with 3 Pb and 3 Nb.", "The formation energy is relative to fcc Pb, bcc Nb, black P (measured enthalpies usually start from red P or else from white P, which lies higher) and O₂ molecules.", "Our list of phases has no other structure of this formula, so none was compared.", "Its gap is called direct or indirect in the zone of the magnetic cell, which is twice as large as the crystal's primitive cell and folds its bands.", "r²SCAN can choose the wrong magnetic order, or give one to a crystal that really has none."], "caution": "Some of these results are doubtful; see the notes after them.", "values": {"formation_energy_eV_per_atom": -2.378, "energy_above_hull_meV_per_atom": 36, "cohesive_energy_eV_per_atom": 5.61, "band_gap_eV": 0.92, "gap_is_direct": false, "least_direct_gap_eV": 0.99, "density_g_per_cm3": 4.88, "volume_Å3_per_atom": 13.89, "magnetic_order": "antiferromagnetic", "kind_of_order_is_decided_in_this_method": true, "net_moment_μB_per_formula_unit": 0.0, "formation_energy_with_spin_orbit_eV_per_atom": -2.347, "band_gap_with_spin_orbit_eV": 0.92, "dimensions_of_bonding": 3, "is_polar": false, "nearest_neighbours_Å": {"P–O": 1.5, "Nb–O": 1.95, "Pb–O": 2.62}, "neighbours": {"Pb": "6 O (2 at 2.62 and 4 at 2.66 Å) [4 more O at 3.18 Å]", "Nb": "6 O (2 at 1.95 and 4 at 2.09 Å) [NbO₆ octahedron, angles 82 to 98°]", "P": "4 O (1 at 1.50 and 3 at 1.55 Å)", "O1": "1 P at 1.55 Å and 1 Nb at 1.95 Å (P–O–Nb 148°)", "O2": "1 P at 1.50 Å and 1 Pb at 2.62 Å (P–O–Pb 130°)", "O3": "1 P at 1.55 Å, 1 Nb at 2.09 Å (P–O–Nb 137°) and 1 Pb at 2.66 Å"}, "shortest_distances_of_other_pairs_Å": {"Pb–Nb": 3.81}, "lowest_mixture_of_other_formulas": [{"formula": "NbO(PO4)", "space_group": "P2_1/c", "share_of_atoms": 0.525, "formation_energy_eV_per_atom": -2.694, "structure_is_from": "the Materials Project"}, {"formula": "Pb2P2O7", "space_group": "P-1", "share_of_atoms": 0.458, "formation_energy_eV_per_atom": -2.141, "structure_is_from": "the Materials Project"}, {"formula": "NbP", "space_group": "I4_1md", "share_of_atoms": 0.017, "formation_energy_eV_per_atom": -1.107, "structure_is_from": "the Materials Project"}], "energy_above_that_mixture_meV_per_atom": 36}, "structure": {"cell": {"a": 8.277, "b": 5.295, "c": 7.622, "beta": 93.65}, "sites": [["Pb", "2a", 0, 0, 0], ["Nb", "2c", 0, 0, 0.5], ["P", "4i", 0.3634, 0, 0.7265], ["O", "4i", 0.2301, 0, 0.5735], ["O", "4i", 0.299, 0, 0.9067], ["O", "8j", 0.034, 0.2594, 0.2983]], "relaxed_in": "r²SCAN", "before_relaxation": {"source": "a calculated one from the Alexandria database", "space_group": "C2/m", "cell": {"a": 8.439, "b": 5.352, "c": 7.702, "beta": 92.77}, "sites": [["Pb", "2a", 0, 0, 0], ["Nb", "2c", 0, 0, 0.5], ["P", "4i", 0.3586, 0, 0.7262], ["O", "4i", 0.2276, 0, 0.5752], ["O", "4i", 0.2942, 0, 0.9066], ["O", "8j", 0.0393, 0.2599, 0.2991]]}}, "notes_on_the_results": {"notes": ["Without a U, the gap in r²SCAN of a compound with moments on an open d shell can be several times too narrow."]}, "run_times": {"relaxation_and_ground_state": ["The learned potential PET-MAD, first guess at the structure, which DFT may not use (12 atoms): 16 s on 4 vCPUs (AMD EPYC).", "r²SCAN single point, 8 runs (12 atoms): from 13 s (75 k-points, light settings) to 27 s (96 k-points, spin-polarised, light settings) on 4 vCPUs (Intel Xeon), summing to 2.8 min.", "r²SCAN single point, 6 runs (spin-polarised): from 8 s (24 atoms, 48 k-points, light settings) to 12 s (24 atoms, 64 k-points, light settings) on 16 vCPUs (Intel Xeon), summing to 62 s.", "r²SCAN relaxation, 4 runs (spin-polarised): from 13 s (12 atoms, 256 k-points, 2 steps) to 31 s (24 atoms, 128 k-points, 5 steps) on 16 vCPUs (Intel Xeon), summing to 85 s.", "r²SCAN single point with band energies, 3 runs (24 atoms, spin-polarised): from 24 s (45 k-points, bands at 13 k-points) to 73 s (128 k-points, bands at 232 k-points) on 16 vCPUs (Intel Xeon), summing to 2.3 min.", "r²SCAN+SOC single point with band energies (24 atoms, 45 k-points, bands at 13 k-points): 64 s on 16 vCPUs (Intel Xeon).", "Together these used 1.8 vCPU-hours."]}}